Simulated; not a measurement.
{"molecule": "AlCp", "what": "How (cyclopentadienyl)aluminium ionises, takes up an electron and breaks into ions, in the gas", "formula": "C5H5Al", "ligands": {"Cp": "cyclopentadienyl"}, "about": "Each species is calculated as one molecule in vacuum, in its lowest form found. Molecules are chosen to fill series, and some have never been made.", "series": ["The ions of MCp, in the gas", "The ions of AlX, in the gas", "The ions of AlCpHₙ, in the gas", "The ions of AlCpMeₙ, in the gas", "The ions of AlCpClₙ, in the gas", "Ions by the loss of Cp from MCp, in the gas", "Ions by the loss of X from AlX, in the gas", "Ions by the loss of Cp from AlCpHₙ, in the gas", "Ions by the loss of Cp from AlCpMeₙ, in the gas", "Ions by the loss of Cp from AlCpClₙ, in the gas"], "method": {"program": "PySCF 2.15.1, with density fitting. Our own code converges most of its orbitals, by direct minimisation, moves the atoms, and does some of its sums in a faster order.", "structures": "Relaxed in ωB97X-D3(BJ) and def2-TZVP (def2-SVP on C and H past 12 atoms), with core potentials beyond Kr, and with diffuse s and p functions for an anion. Differences of its forces gave the harmonic vibrations. Hirshfeld's charges and spins rest on spherical, spin-restricted Hartree–Fock atoms in their ground configurations, with fractional fillings.", "search": "A neutral's shapes, conformers and spins were searched with the learned potential OrbMol-v2, and then with DFT. Each ion was relaxed in its likely spins, first in def2-SVP, from the neutral's structure, from forms that the potential proposed and, with up to 8 atoms, from stretched and bent ones. It's the lowest form that any start reached, even if its bonds changed. Other isomers weren't searched for, and may lie lower.", "energies": "Differences of single points on those structures, with all electrons and scalar relativity (X2C), in x2c-TZVPPall with diffuse s, p and d functions (on H, x2c-TZVPall with a diffuse s). Each electronic state is the lowest found in ωB97X-D3(BJ), and the other methods start from it. Open shells are unrestricted, and so is a singlet where that was found to lower it. The main method is ωB97M-V, whose VV10 term is added after convergence, and B2GP-PLYP is a double hybrid. Each species has the spin that is lowest in ωB97M-V, unless all three other functionals put another lower. PBE0, and r²SCAN more so, tend to spread a hole or an extra electron too widely, which makes such ions too stable. An anion counts only if it holds its electron, in ωB97M-V and at its own structure, since the energy of one that doesn't depends on the basis.", "CCSD(T)": "On BHandHLYP's determinant of the same state, in x2c-QZVPPall with diffuse s to f functions (on H, x2c-TZVPPall with diffuse s and p). The empty orbitals are cut to the natural ones with fillings over about 10⁻⁴, and MP2 adds the rest. The valence is correlated, with the outer core of groups 1 to 12 and the filled d shell of groups 13 and 14. It isn't extrapolated to a complete basis.", "shared_terms": "Every method's value includes the same spin–orbit shift, from two-component X2C with Boettger's screening, in a split-valence basis, with 30% exact and 70% non-collinear Slater exchange, whose spin part is scaled where a transition metal's spin would otherwise change. In tests that scaling itself lowered a state by up to 0.14 eV (2% of an ionisation energy), and which states had it isn't recorded. The shift can also miss much of a degenerate level's lowering, which matters most in small radicals of heavy metals. Adiabatic values and thresholds are for 0 K, with the same unscaled zero-point energies. Vertical ones have none. An affinity is positive where the anion lies below the neutral.", "neutrals_whose_search_was_refined_in_PBE0-D3(BJ)_in_dft": ["Cp"]}, "checks_against_measurements": ["On 58 measured vertical ionisation energies of main-group molecules (all closed-shell, and mostly halides, hydrides and organics), ωB97M-V is off by a mean of 0.14 eV (1.3%), which passes the limit of 3% that was set beforehand, as do its trends. It had no case like this one, so this counts as unchecked.", "On 34 measured adiabatic ionisation energies of main-group molecules (mostly small hydrides, halides and alkyls, and none of Ga, In, Sn or Zn), ωB97M-V is off by a mean of 0.16 eV (1.6%), which passes the limit of 3% that was set beforehand, as do its trends. It had no case like this one, so this counts as unchecked.", "On 16 measured thresholds of dissociative ionisation (of halomethanes, three hydrides and three carbonyls), ωB97M-V is off by a mean of 0.25 eV (2.1%), which passes the limit of 3% that was set beforehand, as do its trends. It had no case like this one, so this counts as unchecked.", "Vertical affinities and the other thresholds have no check of their own."], "check_of_the_search": "120 of these molecules, of up to 25 atoms, were drawn at random and calculated again from other starts, with twice the search. Of 63 main-group ones, 59 kept their ionisation energies and adiabatic affinity within 0.05 eV (about 0.5% of an ionisation energy), and in 1 a value changed by over 0.2 eV or only one search found the ion. Of 57 with a transition metal, 54 kept their ionisation energies and adiabatic affinity within 0.05 eV (about 0.5% of an ionisation energy), and in none a value changed by over 0.2 eV or only one search found the ion.", "check_in_a_second_code": "Psi4 1.11 repeated ωB97M-V's single points for 56 small molecules drawn at random, from its own first guess and with no search for the electronic state. Of 99 adiabatic ionisation energies and affinities, 88 agree within 0.02 eV (about 0.2% of an ionisation energy, or 1% of an affinity), and 9 differ by over 0.1 eV. In 8 of those Psi4's total energies are the higher, as they would be if it stopped in a higher state. The median difference is 0.3 meV. ", "ionisation": {"vertical_ionisation_energy": {"eV": {"ωB97M-V": 8.07, "PBE0-D3(BJ)": 7.89, "r²SCAN-D4": 7.74, "B2GP-PLYP-D3(BJ)": 7.92, "CCSD(T)": 8.01}, "agreement": "They agree on its sign, and span 0.33 eV (4% of ωB97M-V's).", "of_which_eV": {"spin–orbit": 0.0}}, "adiabatic_ionisation_energy": {"eV": {"ωB97M-V": 7.69, "PBE0-D3(BJ)": 7.48, "r²SCAN-D4": 7.34, "B2GP-PLYP-D3(BJ)": 7.56, "CCSD(T)": 7.64}, "agreement": "They agree on its sign, and span 0.35 eV (5% of ωB97M-V's).", "of_which_eV": {"zero-point": 0.03, "spin–orbit": 0.0}}, "the_ion's_relaxation_from_the_neutral's_structure_in_ωB97M-V_eV": -0.4, "the_orbital_that_is_emptied_in_ωB97M-V": {"percent_on": {"Al 3s": 75, "Al 3p": 15, "C 2p": 7}, "rms_radius_Å": 1.8, "without_that_electron_it_is_a": "doublet"}}, "attachment": {"notes": ["At the neutral's structure, AlCp⁻ isn't bound in these calculations, so no vertical affinity is given.", "The lowest form found of AlCp⁻ doesn't hold its electron in ωB97M-V."]}, "breaking": {"a_threshold_is": "The least energy that an electron has to bring, for two parts at rest in their lowest forms. An ion can appear later than that, since no barrier or rate of breaking is calculated, and attachment happens only at the molecule's resonances, which aren't calculated either. A negative threshold means that the step gives out energy. To break a bond into neutrals or an ion pair, an electron usually has to excite the molecule first, which can take several eV more than the energy given. Only the breaks that are listed were calculated, and another, such as one within a ligand or the loss of H2 or HX, may need less.", "breaks": [{"parts": [{"species": "Al", "name": "aluminium atom", "spins": {"Al": "doublet", "Al⁺": "singlet", "Al⁻": "triplet"}, "in_ωB97M-V_eV": {"adiabatic ionisation energy": 5.66, "adiabatic electron affinity": 0.32}}, {"species": "Cp", "name": "cyclopentadienyl radical", "spins": {"Cp": "doublet", "Cp⁺": "triplet", "Cp⁻": "singlet"}, "in_ωB97M-V_eV": {"adiabatic ionisation energy": 8.32, "adiabatic electron affinity": 1.78}}], "thresholds": [{"bond dissociation energy at 0 K": "AlCp → Al + Cp", "eV": {"ωB97M-V": 4.1, "PBE0-D3(BJ)": 3.97, "r²SCAN-D4": 3.9, "B2GP-PLYP-D3(BJ)": 4.01, "CCSD(T)": 4.01}, "agreement": "They agree on its sign, and span 0.20 eV (5% of ωB97M-V's).", "of_which_eV": {"zero-point": -0.16, "spin–orbit": -0.01}}, {"dissociative ionisation": "e⁻ + AlCp → Al⁺ + Cp + 2 e⁻", "eV": {"ωB97M-V": 9.76, "PBE0-D3(BJ)": 10.06, "r²SCAN-D4": 10.06, "B2GP-PLYP-D3(BJ)": 9.89, "CCSD(T)": 9.98}, "agreement": "They agree on its sign, and span 0.30 eV (3% of ωB97M-V's).", "of_which_eV": {"zero-point": -0.16, "spin–orbit": 0.0}, "dissociation_energy_of_AlCp⁺_into_these_in_ωB97M-V_eV": 2.07}, {"dissociative ionisation": "e⁻ + AlCp → Al + Cp⁺ + 2 e⁻", "eV": {"ωB97M-V": 12.42, "PBE0-D3(BJ)": 12.22, "r²SCAN-D4": 12.1, "B2GP-PLYP-D3(BJ)": 12.19, "CCSD(T)": 12.4}, "agreement": "They agree on its sign, and span 0.32 eV (3% of ωB97M-V's).", "of_which_eV": {"zero-point": -0.08, "spin–orbit": -0.01}, "dissociation_energy_of_AlCp⁺_into_these_in_ωB97M-V_eV": 4.73}, {"dissociative attachment": "e⁻ + AlCp → Al⁻ + Cp", "eV": {"ωB97M-V": 3.78, "PBE0-D3(BJ)": 3.47, "r²SCAN-D4": 3.31, "B2GP-PLYP-D3(BJ)": 3.71, "CCSD(T)": 3.58}, "agreement": "They agree on its sign, and span 0.47 eV (12% of ωB97M-V's).", "of_which_eV": {"zero-point": -0.16, "spin–orbit": 0.0}}, {"dissociative attachment": "e⁻ + AlCp → Al + Cp⁻", "eV": {"ωB97M-V": 2.32, "PBE0-D3(BJ)": 2.24, "r²SCAN-D4": 2.21, "B2GP-PLYP-D3(BJ)": 2.17, "CCSD(T)": 2.2}, "agreement": "They agree on its sign, and span 0.15 eV (6% of ωB97M-V's).", "of_which_eV": {"zero-point": -0.16, "spin–orbit": -0.01}}, {"ion pair": "e⁻ + AlCp → Al⁺ + Cp⁻ + e⁻", "eV": {"ωB97M-V": 7.98, "PBE0-D3(BJ)": 8.33, "r²SCAN-D4": 8.37, "B2GP-PLYP-D3(BJ)": 8.05, "CCSD(T)": 8.16}, "agreement": "They agree on its sign, and span 0.39 eV (5% of ωB97M-V's).", "of_which_eV": {"zero-point": -0.16, "spin–orbit": 0.0}}]}], "notes": ["In ωB97M-V the lowest dissociative ionisation here is e⁻ + AlCp → Al⁺ + Cp + 2 e⁻, at 9.76 eV. It's the lowest in the other methods too.", "In ωB97M-V the lowest dissociative attachment here is e⁻ + AlCp → Al + Cp⁻, at 2.32 eV. It's the lowest in the other methods too."]}, "structures": [{"species": "AlCp", "spin": "singlet", "spins_relaxed": ["singlet", "triplet"], "starts_relaxed": {"by the learned potential": 30, "by DFT": 2}, "in_ωB97X-D3(BJ)": {"parts": [{"part": "Al", "count": 1, "Hirshfeld_charge_e": 0.13}, {"part": "Cp", "count": 1, "distances_Å": {"Al–C": [2.333, 2.333, 2.333, 2.334, 2.334]}, "Hirshfeld_charge_e": -0.14}], "zero_point_energy_eV": 2.301, "atoms_Å": "Al 0.000 0.000 0.000; C -1.728 0.529 1.476; C -1.678 1.544 0.493; C -0.436 2.209 0.614; C 0.282 1.604 1.671; C -0.517 0.566 2.204; H -2.542 -0.165 1.631; H -2.447 1.762 -0.235; H -0.089 3.023 -0.005; H 1.274 1.875 2.002; H -0.242 -0.095 3.014"}}, {"species": "AlCp⁺", "spin": "doublet", "⟨S²⟩_in_ωB97M-V": 0.75, "starts_relaxed": {"by the learned potential": 14, "by DFT": 2}, "in_ωB97X-D3(BJ)": {"parts": [{"part": "Al", "count": 1, "Hirshfeld_charge_e": 0.67, "Hirshfeld_spin": 0.85}, {"part": "Cp", "count": 1, "distances_Å": {"Al–C": [2.142, 2.142, 2.142, 2.142, 2.142]}, "Hirshfeld_charge_e": 0.33, "Hirshfeld_spin": 0.14}], "zero_point_energy_eV": 2.326, "atoms_Å": "Al 0.000 0.000 0.000; C -1.613 0.391 1.354; C -1.570 1.412 0.358; C -0.308 2.070 0.457; C 0.429 1.455 1.512; C -0.378 0.417 2.067; H -2.437 -0.285 1.535; H -2.354 1.645 -0.348; H 0.031 2.890 -0.161; H 1.425 1.726 1.834; H -0.101 -0.235 2.883"}}], "run_times": ["search over shapes, conformers and spins, with the learned potential OrbMol-v2 (11 atoms): 21 s on 4 vCPUs (AMD EPYC).", "ωB97X-D3(BJ) relaxations of a neutral species, with its vibrations, and its single points in four functionals and with spin–orbit coupling, and its ions at that structure, its Hartree–Fock orbitals and its dipole in small fields, in PySCF, 3 runs (1 to 11 atoms): 32 to 803 s each on 4 vCPUs (AMD EPYC, Intel Xeon).", "CCSD(T) in a quadruple-zeta basis, in PySCF, 6 runs (10 to 11 atoms): 132 to 487 s each on 8 vCPUs (AMD EPYC, Intel Xeon).", "search over the ions' shapes, conformers and spins, with the learned potential OrbMol-v2, 2 runs (10 to 11 atoms): 16 to 28 s each on 4 vCPUs (AMD EPYC, Intel Xeon).", "ωB97X-D3(BJ) relaxations of a cation, with its vibrations, and its single points in four functionals and with spin–orbit coupling, in PySCF, 3 runs (1 to 11 atoms): 9 to 711 s each on 4 vCPUs (AMD EPYC, Intel Xeon).", "ωB97X-D3(BJ) relaxations of an anion, in PySCF (11 atoms): 1,136 s on 4 vCPUs (AMD EPYC).", "CCSD(T) in a quadruple-zeta basis, in PySCF, 3 runs (1 atoms): 8 to 24 s each on 4 vCPUs (AMD EPYC).", "ωB97X-D3(BJ) relaxations of an anion, with its vibrations, and its single points in four functionals and with spin–orbit coupling, in PySCF, 2 runs (1 to 10 atoms): 21 to 441 s each on 4 vCPUs (AMD EPYC)."]}